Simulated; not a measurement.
{"reaction": "[Ti(NHMe)4]2 → 2 Ti(NHMe)4", "what": "Splitting the dimer of tetrakis(methylamido)titanium, in the gas", "ligands": {"NHMe": "methylamido"}, "about": "Each species is calculated as one uncharged molecule in vacuum, in its lowest form found, whatever its form in a real solid, liquid or vapour. Molecules are chosen to fill series, and some have never been made.", "series": ["Splitting the dimer of M(NHMe)4, in the gas", "Splitting the dimer of TiZ4, in the gas"], "method": {"program": "The DFT code, in Gaussian basis sets, with all electrons and scalar relativity (X2C).", "structures": "Shapes, conformers and spins were searched with the learned potential OrbMol-v2. The lowest few of each spin were then relaxed in PBE0-D3(BJ), which also gave the harmonic vibrations. That used x2c-TZVPPall on C and H, and the energies' basis on other atoms.", "energies": "Single points on those structures, each with a search for lower electronic states, in x2c-TZVPPall (quadruple zeta from K on) with added diffuse functions, and with no counterpoise correction. Open shells are unrestricted, and so is a singlet where that lowers it. Each species has the spin that is lowest in ωB97M-V, which is the main method. ωB97M(2) is a double hybrid.", "thermal_terms": "An ideal gas at 1 bar, of rigid rotors with PBE0-D3(BJ)'s unscaled harmonic vibrations. The entropy of modes under about 100 cm⁻¹ is damped by Grimme's formula. Only one conformer counts, so entropies and free energies of floppy molecules are rough. All the methods share these terms, and the spin–orbit shift.", "charges_and_bond_orders": "Intrinsic charges and spin populations come from the DFT code's own form of intrinsic atomic orbitals, and bond orders are Wiberg–Mayer indices in similar orbitals.", "spin_orbit_coupling": "Only degenerate radicals' first-order lowering is counted, from their PBE0 orbitals, or for a free atom from the DFT code's built-in PBE atom."}, "check_against_measurements": "This reaction counts as unchecked, as the check had too few cases like it. On 20 measured enthalpies of splitting dimers (halides of Li, Na, K, Al, Ga, In, Sn and Fe, and Al2Me6), ωB97M-V is off by a mean of 5 kJ/mol (3.1%), and passes the marks that were set beforehand.", "check_of_the_search": "Of 139 random reactions that were searched again, with 2.5 times the effort and other random starts, 0 of 263 species and 2 of 32 saddles came out over 4 kJ/mol lower. The largest fall in a barrier was 41 kJ/mol (13%). The reaction enthalpies moved by a mean of 0.1 kJ/mol (0.04%). That leaves out 1 whose repeat hadn't ended.", "products_less_reactants": {"enthalpy_at_298_K_kJ_per_mol": {"ωB97M-V": 110.0, "PBE0-D3(BJ)": 104.2, "r²SCAN-D4": 101.2, "ωB97M(2)": 130.6}, "agreement": "The 4 values agree on its sign. They span 29 kJ/mol, or 27% of ωB97M-V's.", "its_parts_kJ_per_mol": {"ωB97M-V electronic energy": 120.3, "spin–orbit shift": 0.0, "PBE0-D3(BJ) zero-point energy": -16.9, "heating to 298 K": 6.6}, "PBE0-D3(BJ)_entropy_at_298_K_J_per_mol_K": 273, "ωB97M-V_Gibbs_energy_at_1_bar_kJ_per_mol": {"298 K": 29, "500 K": -24, "700 K": -74}, "D3(BJ)_dispersion's_part_of_PBE0's_value_kJ_per_mol": 55.3}, "ceilings_on_the_rate": {"method": "A rough ceiling, as no path was searched: the equilibrium constant, times the rate at which the two products would rejoin if every collision of hard spheres 5 Å across did so, and at most kT/h. A barrier to rejoining, a change of spin or the need to line up makes the real rate lower, perhaps by powers of ten. It's the forward rate alone, in the high-pressure limit, so a small molecule at a reactor's pressure can be far slower, and a surface far faster. The rates aren't checked against measurements, and an error of 10 kJ/mol changes one 8-fold at 300 °C. The methods share their entropies, whose error can be tenfold too, and isn't in the spread.", "200 °C": {"log10_of_the_rate_per_s": {"ωB97M-V": 11.2, "PBE0-D3(BJ)": 11.8, "r²SCAN-D4": 12.1, "ωB97M(2)": 8.9}, "spread_across_methods_in_powers_of_ten": 3.2, "in_ωB97M-V": {"set_by": "the products' parting", "ΔH_kJ_per_mol": 109, "log10_of_the_prefactor_of_exp(−ΔH/RT)_per_s": 23.2}}, "300 °C": {"log10_of_the_rate_per_s": {"ωB97M-V": 13.1, "PBE0-D3(BJ)": 13.1, "r²SCAN-D4": 13.1, "ωB97M(2)": 11.3}, "spread_across_methods_in_powers_of_ten": 1.8, "at the cap that kT/h sets": ["ωB97M-V", "PBE0-D3(BJ)", "r²SCAN-D4"]}, "400 °C": {"log10_of_the_rate_per_s": {"ωB97M-V": 13.1, "PBE0-D3(BJ)": 13.1, "r²SCAN-D4": 13.1, "ωB97M(2)": 12.9}, "spread_across_methods_in_powers_of_ten": 0.3, "at the cap that kT/h sets": ["ωB97M-V", "PBE0-D3(BJ)", "r²SCAN-D4"]}}, "species": [{"species": "[Ti(NHMe)4]2", "name": "tetrakis(methylamido)titanium dimer", "formula": "C8H32N8Ti2", "spin": "singlet", "starts_relaxed": {"by the learned potential": 88, "by DFT, until clearly higher": 4}, "in_PBE0-D3(BJ)": {"bonds_to_the_centre": [{"ligand": "NHMe", "count": 5, "distances_Å": {"Ti–N": 1.914}, "bond_order": 1.0, "relaxed_force_constant_N_per_m": 283, "ligand's_intrinsic_charge_e": -0.32}, {"ligand": "NHMe", "count": 1, "binds": "bridging", "distances_Å": {"Ti–N": [2.032, 2.289]}, "sum_of_those_bonds'_orders": 0.95, "ligand's_intrinsic_charge_e": -0.36}, {"ligand": "NHMe", "count": 1, "binds": "bridging", "distances_Å": {"Ti–N": [2.166, 2.193]}, "sum_of_those_bonds'_orders": 0.83, "ligand's_intrinsic_charge_e": -0.42}, {"ligand": "NHMe", "count": 1, "binds": "bridging", "distances_Å": {"Ti–N": [1.961, 2.463]}, "sum_of_those_bonds'_orders": 1.02, "ligand's_intrinsic_charge_e": -0.32}], "angles_degrees": {"N–Ti–N": [69, 80, 84, 86, 90, 92, 96, 100, 101, 102, 104, 150, 160, 166]}, "distance_between_the_centres_Å": 2.947, "bond_order_between_the_centres": 0.04, "centre's_charge_e": {"intrinsic": 1.35, "Bader": 2.17}, "dipole_moment_D": 1.42, "highest_filled_level_eV": -5.86, "orbital_gap_eV": 4.69, "zero_point_energy_kJ_per_mol": 1141.0, "entropy_at_298_K_J_per_mol_K": 776, "strongest_harmonic_infrared_bands_[cm⁻¹,km/mol]": [[637, 300], [1136, 278], [1143, 228], [2977, 583], [2993, 324]], "atoms_Å": "Ti 0.000 0.000 0.000; C -1.159 -2.646 1.000; N -0.204 -1.890 0.228; H -1.840 -3.236 0.369; H -1.770 -1.968 1.596; H -0.675 -3.347 1.692; H 0.384 -2.512 -0.311; C 0.782 -1.573 -5.118; N -0.119 -1.004 -4.141; H 0.963 -2.642 -4.949; H 1.754 -1.074 -5.071; H 0.415 -1.458 -6.145; H -1.028 -1.442 -4.174; C 2.033 -0.418 2.252; N 1.388 0.400 1.255; H 1.657 -1.439 2.180; H 1.836 -0.066 3.274; H 3.124 -0.453 2.129; H 1.750 1.345 1.281; C -2.337 -0.860 -2.049; N -1.327 0.166 -1.858; H -3.042 -0.898 -1.210; H -1.860 -1.839 -2.096; H -2.922 -0.711 -2.965; H -1.788 1.060 -1.733; Ti 0.408 0.350 -2.897; C -1.654 1.105 2.334; N -1.513 0.646 0.974; H -0.667 1.198 2.787; H -2.145 2.085 2.398; H -2.237 0.411 2.954; H -2.419 0.577 0.526; C 0.960 1.871 -5.517; N 1.013 1.719 -4.082; H 0.413 2.772 -5.818; H 1.959 1.928 -5.971; H 0.445 1.020 -5.962; H 1.426 2.532 -3.646; C 1.786 2.513 -1.021; N 0.593 1.717 -1.227; H 2.683 1.891 -1.069; H 1.800 3.016 -0.045; H 1.908 3.301 -1.777; H -0.204 2.340 -1.164; C 2.101 -2.014 -1.912; N 1.622 -0.658 -1.732; H 1.310 -2.634 -2.337; H 2.414 -2.460 -0.962; H 2.957 -2.066 -2.594; H 2.329 -0.116 -1.249"}}, {"species": "Ti(NHMe)4", "name": "tetrakis(methylamido)titanium", "formula": "C4H16N4Ti", "spin": "singlet", "starts_relaxed": {"by the learned potential": 32, "by DFT, until clearly higher": 3}, "in_PBE0-D3(BJ)": {"bonds_to_the_centre": [{"ligand": "NHMe", "count": 4, "distances_Å": {"Ti–N": 1.896}, "bond_order": 1.02, "relaxed_force_constant_N_per_m": 317, "ligand's_intrinsic_charge_e": -0.34}], "angles_degrees": {"N–Ti–N": [107, 108, 109, 110, 113]}, "centre's_charge_e": {"intrinsic": 1.37, "Bader": 2.15}, "dipole_moment_D": 0.37, "highest_filled_level_eV": -6.12, "orbital_gap_eV": 5.61, "zero_point_energy_kJ_per_mol": 562.1, "entropy_at_298_K_J_per_mol_K": 524, "strongest_harmonic_infrared_bands_[cm⁻¹,km/mol]": [[624, 185], [657, 366], [1118, 183], [1132, 166], [2991, 448]], "atoms_Å": "Ti 0.000 0.000 0.000; C 1.235 -2.125 1.744; N 1.121 -0.745 1.336; H 0.960 -2.277 2.796; H 0.567 -2.744 1.142; H 2.250 -2.518 1.610; H 1.676 -0.130 1.915; C -2.482 -1.217 1.135; N -1.621 -0.995 -0.004; H -2.016 -0.811 2.038; H -2.657 -2.282 1.325; H -3.460 -0.731 1.031; H -1.981 -1.430 -0.842; C 0.259 0.392 -2.893; N 0.850 -0.135 -1.684; H 0.062 -0.387 -3.640; H 0.883 1.160 -3.367; H -0.703 0.863 -2.664; H 1.747 -0.570 -1.841; C -1.182 2.469 1.308; N -0.243 1.840 0.411; H -1.767 1.709 1.831; H -1.896 3.117 0.787; H -0.684 3.073 2.077; H 0.306 2.518 -0.100"}}], "notes_on_the_results": {"remarks": ["The dimer is bridged by 3 NHMe."]}, "run_times": ["search over shapes, conformers and spins, with the learned potential OrbMol-v2, 2 runs (25 to 50 atoms): 184 to 2,667 s each on 4 vCPUs (AMD EPYC).", "PBE0-D3(BJ) relaxations and vibrations, in the DFT code (50 atoms): 2,031 s on 32 vCPUs (AMD EPYC).", "single points in four functionals, with PBE0's charges and bond orders, in the DFT code (50 atoms): 441 s on 32 vCPUs (AMD EPYC).", "PBE0-D3(BJ) relaxations and vibrations, in the DFT code (25 atoms): 692 s on 8 vCPUs (AMD EPYC).", "single points in four functionals, with PBE0's charges and bond orders, in the DFT code (25 atoms): 212 s on 8 vCPUs (AMD EPYC)."]}